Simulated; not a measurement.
{"formula": "MgSc2V2O8", "space_group": "C2", "property": "magnetic ordering temperature, exchange couplings and magnons", "method": {"name": "r²SCAN+U (U = 1 eV on V) fit to collinear orders' energies, with a classical Monte Carlo", "program": "The DFT code and UppASD 6.0.2", "known_error": "On oxides and fluorides with a U it was mostly too low, and came within a quarter of the measured ordering temperature for 7 of 9 in our first test but only 1 of 11 in a second, where it gave 0.1 to 2 times the measured one, and it was far too high for a ferromagnetic iodide."}, "notes": ["These values belong to the calculated collinear order, which may well not be the real one, and another order would have others.", "The couplings are from the energies of collinear orders, with the relaxed crystal held. 19 runs were made, in cells of up to 26 atoms. The k-meshes have 30 to 63 points.", "The Curie–Weiss temperature is much rougher than an ordering temperature, and can have the wrong sign where couplings compete.", "A coupling's neighbours are the number of such pairs that an atom of its first site has, on average.", "With the same couplings, quantum spins S would have mean-field and Curie–Weiss temperatures (S + 1)/S times as large as these classical ones.", "With a U the couplings and magnons may still be too strong. Classical spins order too low, which can hide that in the temperature.", "An element's sites are numbered as they come in the structure.", "The remaining notes are on the crystal's structure and ground state.", "r²SCAN+U can choose the wrong magnetic order, or give one to a crystal that really has none.", "A U can give moments to a compound with one d electron that really has none, as it does the metal SrVO₃, and VO₂, whose ions really pair."], "caution": "The crystal's structure or ground state is in some doubt; see the notes after the results.", "values": {"curie_temperature_K": 9.1, "mean_field_temperature_K": 21, "curie_weiss_temperature_K": 21, "model_keeps_the_order": true, "magnon_bandwidth_meV": 20, "spin_wave_stiffness_meV_Å2": 12, "exchange_stiffness_pJ_per_m": 0.06, "mean_spins_with_what_they_induce_μB": {"V1": 1.0, "V2": 1.0}, "chief_couplings": [{"pair": "V1–V2", "distance_Å": 3.15, "neighbours": 2, "J_meV": 2.17}, {"pair": "V1–V2", "distance_Å": 5.34, "neighbours": 2, "J_meV": 0.3}, {"pair": "V1–V2", "distance_Å": 5.63, "neighbours": 2, "J_meV": 0.02}, {"pair": "V1–V2", "distance_Å": 7.12, "neighbours": 2, "J_meV": 0.01}, {"pair": "V1–V1", "distance_Å": 4.86, "neighbours": 2, "J_meV": -0.04}, {"pair": "V1–V1", "distance_Å": 4.89, "neighbours": 2, "J_meV": 0.09}, {"pair": "V2–V2", "distance_Å": 4.86, "neighbours": 2, "J_meV": 0.17}, {"pair": "V2–V2", "distance_Å": 4.89, "neighbours": 2, "J_meV": 0.12}, {"pair": "V2–V2", "distance_Å": 6.12, "neighbours": 2, "J_meV": 0.06}]}, "structure": {"cell": {"a": 6.121, "b": 14.145, "c": 4.856, "beta": 128.62}, "sites": [["Mg", "2a", 0, 0, 0], ["Sc", "2a", 0, 0.3222, 0], ["Sc", "2b", 0, 0.6629, 0.5], ["V", "2a", 0, 0.8046, 0], ["V", "2b", 0, 0.1639, 0.5], ["O", "4c", 0.1892, 0.0812, 0.4232], ["O", "4c", 0.2207, 0.8966, 0.007], ["O", "4c", 0.2389, 0.2033, 0.976], ["O", "4c", 0.2377, 0.7715, 0.4794]], "relaxed_in": "r²SCAN+U (U = 1 eV on V)", "starting_structure": "a calculated one from the Materials Project"}, "ground_state": {"method": "r²SCAN+U", "program": "dft", "energy_above_hull_meV_per_atom": 83, "magnetic_order": "ferromagnetic", "kind_of_order_is_decided_in_this_method": false}, "notes_on_the_results": {"notes": ["They are fitted to E = −Σ J e·e over pairs of unit vectors, so a positive J favours parallel spins. There are 10 couplings, out to 7.1 Å, which take in those of longer bonds. Of the couplings, 1 is too small to tell from none, and taken as none. The fit has no separate term for one bond within that reach, at 6.21 Å, so its coupling is either missing or taken in by others. The fit misses the energies by 0.00 meV per spin, where those energies span 5.0 meV per spin.", "All of one atom's couplings add up to: V1 +5.10, V2 +5.68 meV.", "In the model this order is stable against every small turn, so no spiral, canting or other order lies lower.", "The magnons are from linear spin-wave theory without anisotropy. Their stiffness is the geometric mean of three principal values that run from 2.9 to 35 meV Å².", "The remaining notes are on the crystal's structure and ground state.", "Learned potentials relaxed some other structures of this formula and put them higher, and DFT didn't calculate them, so one may still be lower.", "The magnetic order is undecided, since the lowest states are too close to rank with confidence."]}, "run_times": {"this_property": ["r²SCAN+U single point, 2 runs (13 atoms, 63 k-points, spin-polarised): 19 to 23 s each on 4 vCPUs (AMD EPYC).", "r²SCAN+U single point, 17 runs (26 atoms, spin-polarised): from 13 s (30 k-points) to 26 s (36 k-points) on 16 vCPUs (AMD EPYC), summing to 5.9 min.", "UppASD, classical Heisenberg Monte Carlo temperature scan with the model's ground state and spin waves (2 spins and 13 couplings per cell, supercells of some thousands of spins): 21 s on 16 vCPUs (AMD EPYC).", "Together these used 1.7 vCPU-hours."]}}